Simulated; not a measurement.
{"property": "how strain changes a hop's barrier", "host": "hcp Ti", "formula": "Ti", "defect": "an interstitial B", "symbol": "B_i", "method": "Plane-wave PAW DFT, in a supercell of 96 sites with 4×4×3 k-points, Methfessel–Paxton smearing of 0.2 eV and the defect's own symmetry, at 0 K and without vibrations, dispersion or spin–orbit coupling. The starts are the lowest form and the highest saddle of the lowest path for long-range travel that a search with elastic bands had found in r²SCAN, without strain and with an older build. PBEsol relaxed the atoms to 0.005 eV/Å without strain, and to 0.01 at each strain of the series. The saddle, to twice those forces, came from a minimum-mode search on 2×2×2 k-points that tested its curvature and order once but not its ends, and was mostly followed by relaxations across that mode and our own Newton steps along it. r²SCAN and RPBE each moved the atoms again, without strain. Each method has its own lattice and elastic constants, and its cutoff's middle is 390 eV in PBEsol, 450 eV in r²SCAN and 390 eV in RPBE. Each relaxed cell was searched for lower electronic states of that symmetry. A strained one starts from the unstrained structure and magnetic order, so another form may come lower under strain. Dipoles come from the stress less the perfect supercell's, averaged over the defect's own symmetry.", "known_error": "This kind missed its check against measurements. The main methods missed five measured migration volumes, all small and four of them in metals, by 93% of their mean size on average, and one in its sign. PBEsol came within 15% on average of ten activation volumes of diffusion in Cu, Ag, Au and Al, but those are mostly the vacancy's formation. Five interstitials' anisotropies at rest in bcc metals came within 4% on average, though four were measured only as one range. No compound or saddle's anisotropy was checked. The k-mesh suits the barrier and the migration volume, in which its error mostly cancels, but is coarse for each state's own relaxation volume and dipole. ", "definitions": "Strain and stress are positive in tension. The conventional cell's a lies along x and its b in the plane of x and y, and tensors are listed as xx, yy, zz, yz, xz and xy. The elastic dipole is minus the formation energy's slope in the strain, with the atoms' chemical potentials fixed. The relaxation volume is that energy's slope in the pressure, where 1 Å³ is 6.24 meV/GPa. It's the crystal's change of volume at a fixed number of sites. An atom's listed neighbours are only its nearest, and may leave out bonds that are over about a tenth longer. The barrier is the saddle's energy over the lowest form's, which needn't lie beside it, and leaves out the defect's formation. The migration dipole is the saddle's less the mean over the lowest form's orientations, and a positive migration volume means that pressure raises the barrier. Under biaxial strain the crystal is a film on the named plane with a free face, and under uniaxial stress a bar along the named direction with free sides, both by linear elasticity. Slopes are for the printed orientation under each equivalent plane or direction. The series takes at each sign the one that lowers the energy most, as if the defect could turn, and does so for the form and the saddle separately, so it gives the easiest copy of this hop, which needn't be enough for long-range travel. The barrier's slopes hold only while a strain splits the lowest form's orientations by less than kT.", "notes": ["In this host the slopes under biaxial strain or uniaxial stress may depend on the k-mesh. In three of eight repeats on a finer k-mesh in non-cubic metals, a single defect's slope under biaxial strain or uniaxial stress moved by 12 to 17%, while its volume held.", "Without strain, one such path runs only within one plane, or any equivalent one, and the search found none as low that spreads further."], "host_crystal": {"space_group": "P6_3/mmc", "a_b_c_Å": {"PBEsol": [2.901, 2.901, 4.589], "r²SCAN": [2.935, 2.935, 4.637], "RPBE": [2.967, 2.967, 4.695]}, "volume_per_atom_Å3": {"PBEsol": 16.72, "r²SCAN": 17.3, "RPBE": 17.89}, "bulk_modulus_GPa": {"PBEsol": 120, "r²SCAN": 118, "RPBE": 106}, "elastic_constants_in_PBEsol_GPa": {"C11": 178, "C12": 95, "C13": 82, "C33": 201, "C44": 41, "C66": 41}}, "lowest_form": {"structure_in_PBEsol": {"point_group_within_0.04_Å": "-3m", "in_words": "One B lies between the sites, with 6 Ti at 2.14 Å.", "nearest_atoms_Å": ["B 0.00 0.00 0.00", "Ti -1.50 0.86 1.27", "Ti 1.50 -0.86 -1.27", "Ti -1.50 -0.86 -1.27", "Ti 0.00 -1.73 1.27", "Ti 0.00 1.73 -1.27", "Ti 1.50 0.86 1.27"]}, "elastic_dipole_eV": {"PBEsol": [6.1, 6.1, 9.5, 0.0, 0.0, 0.0], "r²SCAN": [6.3, 6.3, 9.8, 0.0, 0.0, 0.0], "RPBE": [5.6, 5.6, 8.9, 0.0, 0.0, 0.0]}, "relaxation_volume_Å3": {"PBEsol": 9.6, "r²SCAN": 10.2, "RPBE": 10.1}}, "saddle": {"structure_in_PBEsol": {"point_group_within_0.04_Å": "2/m", "in_words": "One B lies between the sites, with 2 Ti at 2.10 Å and 4 Ti at 2.27 Å. The host's other largest moves are Ti by 0.69 Å and Ti by 0.69 Å.", "nearest_atoms_Å": ["B 0.00 0.00 0.00", "Ti -1.12 0.65 -1.66", "Ti 1.12 -0.65 1.66", "Ti -0.62 1.95 0.98", "Ti 1.99 0.44 -0.98", "Ti 0.62 -1.95 -0.98", "Ti -1.99 -0.44 0.98"]}, "elastic_dipole_eV": {"PBEsol": [3.4, 7.2, 6.9, -4.1, 7.1, 3.3], "r²SCAN": [3.5, 7.4, 6.6, -4.7, 8.1, 3.3], "RPBE": [3.3, 7.3, 6.9, -4.2, 7.3, 3.4]}, "relaxation_volume_Å3": {"PBEsol": 7.7, "r²SCAN": 8.0, "RPBE": 8.8}}, "hop": {"largest_moves_between_its_ends": "B by (-1.5, -2.5, 0.0) Å", "barrier_eV": {"PBEsol": 1.02, "r²SCAN": 1.24, "RPBE": 1.19}, "migration_dipole_eV": {"PBEsol": [-2.8, 1.0, -2.6, -4.1, 7.1, 3.3], "r²SCAN": [-2.7, 1.1, -3.1, -4.7, 8.1, 3.3], "RPBE": [-2.2, 1.7, -2.0, -4.2, 7.3, 3.4]}, "migration_volume_Å3": {"PBEsol": -1.9, "r²SCAN": -2.2, "RPBE": -1.2}, "slopes_of_the_barrier": {"meV_per_%_of_biaxial_strain": {"(0 0 1)": {"PBEsol": -5, "r²SCAN": -8, "RPBE": -10}}, "meV_per_%_of_strain_under_uniaxial_stress": {"[1 0 0], [0 1 0]": {"PBEsol": 26, "r²SCAN": 24, "RPBE": 24}, "[1 1 0]": {"PBEsol": -55, "r²SCAN": -56, "RPBE": -58}}}, "classical_rates_with_an_assumed_prefactor_of_1e13_per_s": {"at_400_°C": {"log10_of_hops_per_s": {"PBEsol": 5.4, "r²SCAN": 3.7, "RPBE": 4.1}, "factor_at_1_GPa_of_pressure": {"PBEsol": 1.2, "r²SCAN": 1.3, "RPBE": 1.1}, "range_of_the_methods_in_decades": 1.6}}}, "agreement_of_the_methods": "Each of the defect's volumes and slopes has 3 methods. Of the 6 that aren't close to zero, they agree on every sign, and their range is a median 9% of the largest size.", "series_in_PBEsol": {"hydrostatic_pressure": {"volume_change_%": [-1.5, 0.0, 1.5], "pressure_GPa": [1.85, 0.0, -1.74], "lowest_form": {"mean_distance_from_B_to_its_6_nearest_Ti_Å": [2.138, 2.144, 2.15]}, "saddle": {"mean_distance_from_B_to_its_6_nearest_Ti_Å": [2.207, 2.213, 2.219]}, "barrier_eV": [0.997, 1.02, 1.04]}, "biaxial_strain_on_(0 0 1)": {"strain_%": [-2.0, -1.0, 0.0, 1.0, 2.0], "stress_GPa": [-4.26, -2.1, 0.0, 2.02, 3.93], "volume_change_per_unit_strain": 1.18, "lowest_form": {"mean_distance_from_B_to_its_6_nearest_Ti_Å": [2.14, 2.142, 2.144, 2.146, 2.148]}, "saddle": {"mean_distance_from_B_to_its_6_nearest_Ti_Å": [2.201, 2.208, 2.213, 2.218, 2.221]}, "barrier_eV": [0.978, 1.011, 1.02, 0.999, 0.944]}, "uniaxial_stress_along_[1 0 0]_unless_another_is_named": {"strain_%": [-1.0, 0.0, 1.0], "stress_GPa": [-1.24, 0.0, 1.11], "volume_change_per_unit_strain": 0.34, "lowest_form": {"mean_distance_from_B_to_its_6_nearest_Ti_Å": [2.144, 2.144, 2.145]}, "saddle": {"direction": ["[1 0 0]", null, "[1 1 0]"], "mean_distance_from_B_to_its_6_nearest_Ti_Å": [2.21, 2.213, 2.211]}, "barrier_eV": [0.979, 1.02, 0.946]}}, "run_times": ["PBEsol relaxation and search for lower states of the perfect supercell, in the DFT code (96 atoms): 50 s on 32 vCPUs (AMD EPYC).", "PBEsol relaxation and search for lower states, in the DFT code (97 atoms): 137 s on 32 vCPUs (Intel Xeon).", "PBEsol relaxations and searches for lower states under strain of the perfect supercell, in the DFT code, 4 runs (96 atoms): 106 to 193 s each on 32 vCPUs (AMD EPYC).", "PBEsol relaxations and searches for lower states under strain, in the DFT code, 3 runs (97 atoms): 285 to 641 s each on 32 vCPUs (AMD EPYC, Intel Xeon).", "PBEsol saddle search, in the DFT code (97 atoms): 412 s on 32 vCPUs (Intel Xeon).", "PBEsol saddle search and search for lower states, in the DFT code (97 atoms): 242 s on 32 vCPUs (Intel Xeon).", "PBEsol saddle searches and searches for lower states under strain, in the DFT code, 3 runs (97 atoms): 469 to 1,002 s each on 32 vCPUs (Intel Xeon).", "r²SCAN relaxation and search for lower states of the perfect supercell, in the DFT code (96 atoms): 77 s on 32 vCPUs (AMD EPYC).", "r²SCAN relaxation and search for lower states, in the DFT code (97 atoms): 287 s on 32 vCPUs (Intel Xeon).", "r²SCAN saddle search and search for lower states, in the DFT code (97 atoms): 361 s on 32 vCPUs (AMD EPYC).", "RPBE relaxation and search for lower states of the perfect supercell, in the DFT code (96 atoms): 51 s on 32 vCPUs (AMD EPYC).", "RPBE relaxation and search for lower states, in the DFT code (97 atoms): 167 s on 32 vCPUs (Intel Xeon).", "RPBE saddle search and search for lower states, in the DFT code (97 atoms): 275 s on 32 vCPUs (AMD EPYC)."]}